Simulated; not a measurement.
{"formula": "Ag3(PF6)F2", "space_group": "C222", "property": "dielectric response", "method": {"name": "r²SCAN perturbation theory for the field, and r²SCAN+rVV10 finite displacements for the vibrations, at 0 K", "program": "dft"}, "notes": ["The indices and the reflectance, at normal incidence, hold well below the gap and above the vibrations, and the polarisability is by Clausius and Mossotti's relation. A single permittivity is a mean over directions, and the single index and the reflectance follow from the mean electronic permittivity. The principal indices are listed lowest first, and the birefringence is their spread.", "Tensors have x along a and y in the plane of a and b, and a Born tensor is that of the atom at its site's listed position, with a row for each direction of the field. An element's sites are numbered in the structure's order.", "The listed frequencies are harmonic, at Γ and transverse, with each degenerate set given once, and a negative one is imaginary. Stability away from Γ wasn't calculated.", "The remaining notes are on the crystal's structure and ground state.", "r²SCAN+rVV10 puts Cu's and Ag's filled d levels too high, so such a compound's gap is typically 1 to 2 eV too narrow, and can close."], "caution": "The crystal's structure or ground state is in some doubt; see the notes after the results.", "values": {"static_permittivity": null, "electronic_permittivity": 2.51, "ionic_permittivity": null, "refractive_index": 1.58, "principal_refractive_indices": [1.574, 1.583, 1.594], "birefringence": 0.021, "reflectance_below_the_gap": 0.051, "electronic_polarisability_Å3_per_formula_unit": 14.3, "static_permittivity_tensor": null, "electronic_permittivity_tensor": [[2.51, 0, 0], [0, 2.48, 0], [0, 0, 2.54]], "born_charges_e": [{"site": "Ag1", "mean": 1.01, "tensor": [[0.89, 0, 0], [0, 1.64, 0], [0, 0, 0.5]]}, {"site": "Ag2", "mean": 1.24, "tensor": [[1.15, 0.04, 0], [0.11, 1.0, 0], [0, 0, 1.58]]}, {"site": "P", "mean": 4.19, "tensor": [[3.79, 0, 0], [0, 3.74, 0], [0, 0, 5.03]]}, {"site": "F1", "mean": -1.0, "tensor": [[-1.15, 0, 0.58], [0, -1.07, 0], [0.22, 0, -0.79]]}, {"site": "F2", "mean": -0.9, "tensor": [[-0.61, 0, -0.09], [0, -1.19, 0], [-0.06, 0, -0.9]]}, {"site": "F3", "mean": -0.97, "tensor": [[-0.86, -0.04, -0.34], [-0.14, -0.72, -0.27], [-0.45, -0.16, -1.33]]}], "infrared_active_frequencies_cm-1": [-55, -33, 20, 24, 33, 62, 65, 68, 89, 118, 148, 176, 180, 252, 303, 310, 370, 373, 471, 492, 527, 546, 547, 550, 758, 812, 852], "permittivity_that_each_adds": null, "other_optical_frequencies_cm-1": [137, 272, 344, 454, 572, 731], "highest_polar_longitudinal_frequency_cm-1": 890}, "structure": {"cell": {"a": 5.476, "b": 7.433, "c": 8.818}, "sites": [["Ag", "2a", 0, 0, 0], ["Ag", "4k", 0.25, 0.25, 0.7929], ["P", "2d", 0, 0, 0.5], ["F", "4g", 0, 0.2865, 0], ["F", "4h", 0, 0.2149, 0.5], ["F", "8l", 0.2099, -0.0032, 0.6307]], "relaxed_in": "r²SCAN+rVV10", "starting_structure": "a calculated one from the Alexandria database"}, "ground_state": {"method": "r²SCAN+rVV10", "program": "dft", "energy_above_hull_meV_per_atom": 115, "magnetic_order": "none"}, "notes_on_the_results": {"notes": ["The static permittivity is too unsure to count as a result. A vibration at Γ is imaginary, at 55i cm⁻¹, so in r²SCAN+rVV10 the crystal would distort, unless zero-point motion or heat holds it. The ions' response holds only at a minimum. Moving the atoms along the vibration at 55i cm⁻¹ would lower the space group to C2. From the electrons and the real vibrations alone, the static permittivity would be 9.85 along a, 9.46 along b and 5.58 along c, with a mean of 8.30. That leaves out a polar vibration that came out imaginary or at zero, so a real crystal's value may be far higher for a field along that vibration's dipole.", "The lowest optical vibration's kinetic energy is 83% F and 17% Ag, and the highest one's 55% P and 45% F.", "By site, the lowest vibration's kinetic energy is 83% F1 and 16% Ag2.", "The remaining notes are on the crystal's structure and ground state.", "The crystal's relaxation moved far from the starting structure.", "The crystal's strongest bonds, judged by their lengths, formed layers before its relaxation, and now form a three-dimensional network."], "on_the_method": {"known_error": "In our tests against measurements, in r²SCAN, electronic permittivities under 5, in transition metals' compounds, were typically 10% off (4 crystals)."}}, "run_times": {"this_property": ["r²SCAN+rVV10 finite-difference Γ-point phonons with their ground state (12 atoms, 96 k-points): 70 s on 16 vCPUs (AMD EPYC).", "r²SCAN DFPT permittivity and Born charges with their ground state (12 atoms, 96 k-points, further k-points of its own for the field's response): 26 s on 16 vCPUs (AMD EPYC).", "Together these used 26 vCPU-minutes."]}}